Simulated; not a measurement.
{"title": "HF breaking the last Si–O back bond of (*O)SiF₃, on amorphous SiO₂ with 4.1 F per nm² (after 2 HF), at site 1", "sort": "cleavage of the last back bond", "process": "chemical etching, by neutral molecules or atoms in a vacuum, with no ions, light or solvent", "equation": "(*O)SiF₃ + HF(g) → *OH + SiF₄(g)", "notation": "A star marks an atom that is bound to the rest of the solid, a dot a dangling bond, and (g) one molecule or atom in the gas.", "surface": "amorphous SiO₂ with 4.1 F per nm². The surface had already been through (*O)₃SiF + HF(g) → (*O)₂SiF₂ + *OH. Then came (*O)₂SiF₂ + HF(g) → (*O)SiF₃ + *OH. Each earlier step gave the lowest such product that a search found, whatever its barrier. The values are those of this slab's site 1 alone, and a glass's other sites can differ widely, even with the same formula.", "molecules": ["HF, hydrogen fluoride"], "series": [{"series": "A molecule breaks one of a surface atom's bonds (the proton's relay: none; the surface: amorphous SiO₂ with 4.1 F per nm²; the site: 1; the bond: to *O (a back bond); the atom's end groups: F₃; the atom's bonds to the solid: 1; the earlier steps: 2 × HF)", "what_changes": "the etchant", "here": "HF"}, {"series": "A molecule breaks one of a surface atom's bonds (the etchant: HF; the surface: amorphous SiO₂ with 4.1 F per nm²; the site: 1; the bond: to *O (a back bond); the atom's end groups: F₃; the atom's bonds to the solid: 1; the earlier steps: 2 × HF)", "what_changes": "the proton's relay", "here": "none"}, {"series": "A molecule breaks one of a surface atom's bonds (the etchant: HF; the proton's relay: none; the atom's end groups: F₃; the atom's bonds to the solid: 1; the earlier steps: 2 × HF; the kind of bond: one to the solid)", "what_changes": "the surface and its site", "here": "amorphous SiO₂ with 4.1 F per nm²; site 1; (*O)SiF₃; bond to *O (a back bond)"}, {"series": "A molecule breaks one of a surface atom's bonds (the etchant: HF; the proton's relay: none; the surface: amorphous SiO₂ with 4.1 F per nm²; the site: 1; the atom's end groups at first: F; the kind of bond: one to the solid; the earlier steps' gas: HF)", "what_changes": "the number of earlier steps on that atom", "here": "2, (*O)SiF₃, bond to *O (a back bond)"}], "method": {"slab": "The slab was cut from a glass that the learned potential PET-MAD-S 1.6 quenched from the melt, and that r²SCAN+rVV10 relaxed to zero stress. Its lower part is held, and the cut bonds there are capped with H or OH. That potential chose which silanols to condense, and annealed the top, and r²SCAN+rVV10 then chose among several forms. F took the place of every silanol's OH, and one Si bears two. For this record DFT relaxed all but the 34 held atoms of the slab's 99 (Si₂₉H₈O₅₄F₈), in a periodic cell of 12.05 by 12.04 Å at 91° (1.45 nm²) that is 25 Å high. The cell's sides and the held atoms' places were set beforehand, with our DFT code, another plane-wave PAW code.", "dft": "Plane-wave PAW DFT in VASP 6.6.1, with a cutoff of 500 eV, the Γ point alone, Gaussian smearing of 0.01 eV and a dipole correction. Each gas is one molecule in a box, at the same cutoff. The PAW datasets are VASP's F_GW_new, H_GW, O_GW_new and Si, whose projectors are applied in real space on slabs. Structures were converged on r²SCAN+rVV10's own forces, to 0.03 eV/Å unless a doubt says otherwise, by our optimiser, in which a learned potential only chooses the next point. A few later relaxations took BFGS steps instead. Each energy is then a single point from a fresh start, with its total moment held at a whole number. Where a closed shell on a slab had orbitals that polarise easily, or a narrow gap, a start with opposed moments was tried too, and a triplet if that won, if the gap was narrow or, in r²SCAN+rVV10, if one atom had filled and empty levels close together. A molecule with a small gap was tried at other total moments. Other methods began from r²SCAN+rVV10's moments, and on a slab kept an open shell's total. The lowest state is given, and that search can miss a lower one. The values in HSE06-D3(BJ), rev-vdW-DF2 and RPBE are such single points on r²SCAN+rVV10's structures, and not those methods' own minima or saddles. RPBE has no dispersion term, so can put a state that dispersion binds, as it does a large adsorbed molecule, far too high. Short launches in RPBE start each run, seed its spins, and print the charges of r²SCAN+rVV10's orbitals, which they then hold still. Their energies and forces, of which VASP can warn, aren't used. HSE06's exact exchange is on VASP's coarser grid (PRECFOCK = Fast), which by an estimate puts about 1% of such cases off by 0.02 to 0.05 eV, or over 10% of a small value.", "search": "Paths were searched with the potential PET-MAD (PET-MAD-S 1.6, learned from r²SCAN without spin), with D3(BJ) added. From 1 choice of reacting atoms it relaxed 112 poses with the bonds half made, tried to climb from 16 of them to saddles, and drove the bonds from 10 other starts, and found 26 paths, repeats included. 2 of the lowest paths were then tried in DFT. The record gives one that runs downhill from the gas if there is one, and otherwise the lowest, preferring those without side reactions. Each saddle has a negative curvature in DFT, and was followed down on both sides. A lower path, or another reaction altogether, may exist. Any barrier between the gas and the path's start wasn't searched for in DFT. Beside those counts, a second search from 40 new starts, with another learned potential, offered DFT one further path. The path that is given came from it. The lowest product was also sought by a second search, from new starts. DFT also relaxed an adsorbed form that was built from a like step's. That gave the adsorbed complex.", "clusters": "A value “on a cluster” is the slab's in HSE06-D3(BJ), plus the named method's less HSE06-D3(BJ)'s on H4F4OSi2, which is cut from each structure around the reacting atoms, with H on its 3 cut bonds. A gas is its own cluster. Those runs are PySCF's, all-electron and scalar-relativistic (X2C), with density fitting and no counterpoise correction. The functionals are in x2c-TZVPPall with added diffuse functions, and the VV10 and rVV10 terms are evaluated on densities that were converged without them. CCSD(T) is on restricted Hartree–Fock orbitals in x2c-TZVPPall, with a frozen core, and without the empty natural orbitals that MP2 and HSE06 hardly fill. MP2 adds those orbitals and the step to x2c-QZVPPall with diffuse functions, without extrapolating. Whatever the cluster leaves out, such as most of a molecule's binding by dispersion, stays the hybrid's. In six steps of deposition, ωB97M-V's values on a cluster lay a mean 0.07 eV (6%) from its values on the whole slab in our DFT code, mostly binding more, and 0.19 eV (25%) for one adsorption.", "zero_point_terms": "They are harmonic, from the vibrations of 8 atoms at and around the reacting bonds, with all the others held. DFT's are from central differences of 0.03 Å, which soften the turning of an X–H, so that a free H₂'s or HF's reads up to about 200i cm⁻¹. "}, "known_errors": ["Where 17 saddles from the same search were set against experiments, mostly for small molecules on silicon and metals, r²SCAN+rVV10's energy from the gas was off by 0.38 eV on average (70% of their mean size), and too low in 16. Against seven measured activation energies of eliminations from silanes, halodisilanes and germanes in the gas, r²SCAN+rVV10 with zero-point terms was off by 0.18 eV on average (8%), and missed our mark on the changes between like reactions (0.28 eV off, or about 100% of their mean size). On those molecules ωB97M-V (7%) and CCSD(T) (5%) met our marks. The highest step of one atom's removal didn't predict the measured activation energies of eight whole etches of Si and SiO₂, and missed our mark. Three of those, all by halogens or their atoms, had a stage for which no path to a stable product was found, and the other five were off by 0.8 eV on average (about 80%). These checks, and any counts of repeated searches, are from calculations in our DFT code, another code. The quickest 26 of 28 steps that were searched afresh in both codes had the same sort of outcome, though in one a search found only a part of the path. Their r²SCAN+rVV10 barriers and other energies differed by a mean 0.018 eV (under 2%), and by at most 0.05 eV but for two reaction energies (0.13 and 0.28 eV), whose searches probably found different products. The other 2 weren't compared.", "In a random 44 steps with a whole barrier, a harder search from another seed moved that by a mean 0.04 eV (3%), and lowered no highest saddle by over 0.05 eV, but in two it found only a barrier 0.3 or 0.5 eV (5 or 48%) higher. Of eight with a partial or stray path, it lowered one by 1.05 eV (75% of those barriers' mean). Of 11 with no barrier, it gave a saddle in one. ", "Energies are electronic ones, extrapolated to no smearing, with no zero-point, thermal or entropy terms and no spin–orbit coupling. They hold for this slab and coverage, and the slab's size wasn't varied for this case.", "A surface that earlier steps prepared may not be in its lowest form. "], "reacting_bonds": {"mechanism_searched": "The reacting Si atom gains F, and the O atom from which it parts gains H.", "site_and_mechanism": "directly", "bonds_to_form": ["Si74–F100", "O63–H101"], "bonds_to_break": ["F100–H101", "Si74–O63"]}, "outcome": "One saddle was found on the path.", "values": [{"quantity": "barrier", "definition": "The energy of the saddle less that of the adsorbed complex. The path itself starts 0.15 eV above the latter, and no barrier between those two was calculated.", "eV": {"r²SCAN+rVV10": 1.09, "CCSD(T) on a cluster": null, "HSE06-D3(BJ)": 1.22, "rev-vdW-DF2": 1.1, "RPBE": 1.37, "ωB97M-V on a cluster": null}, "agreement": "The slab's 3 methods with dispersion span 0.13 eV, or 12% of r²SCAN+rVV10's value.", "zero_point_term_to_add_eV": {"r²SCAN+rVV10": -0.08}}, {"quantity": "saddle's energy from the gas", "definition": "The energy of the saddle less that of the reactants apart. It's negative where the saddle lies below the gas's level.", "eV": {"r²SCAN+rVV10": 0.6, "CCSD(T) on a cluster": 0.97, "HSE06-D3(BJ)": 0.82, "rev-vdW-DF2": 0.69, "RPBE": 1.32, "ωB97M-V on a cluster": 0.82}, "agreement": "The slab's 3 methods with dispersion agree on the sign, and span 0.22 eV, or 37% of r²SCAN+rVV10's value. RPBE, without dispersion, has the same sign as r²SCAN+rVV10.", "zero_point_term_to_add_eV": {"r²SCAN+rVV10": 0.01}}, {"quantity": "reverse barrier", "definition": "The energy of the saddle less that of the path's end.", "eV": {"r²SCAN+rVV10": 1.02, "CCSD(T) on a cluster": 1.28, "HSE06-D3(BJ)": 1.12, "rev-vdW-DF2": 1.01, "RPBE": 1.38, "ωB97M-V on a cluster": 1.18}, "agreement": "The slab's 3 methods with dispersion span 0.11 eV, or 11% of r²SCAN+rVV10's value.", "zero_point_term_to_add_eV": {"r²SCAN+rVV10": -0.1}}, {"quantity": "adsorption energy", "definition": "The energy of the adsorbed complex less that of the reactants apart. It's negative where the gas binds, before it reacts. Only places near the reacting sites were searched.", "eV": {"r²SCAN+rVV10": -0.49, "CCSD(T) on a cluster": null, "HSE06-D3(BJ)": -0.4, "rev-vdW-DF2": -0.41, "RPBE": -0.05, "ωB97M-V on a cluster": null}, "agreement": "The slab's 3 methods with dispersion agree on the sign, and span 0.09 eV, or 18% of r²SCAN+rVV10's value. RPBE, without dispersion, has the same sign as r²SCAN+rVV10.", "zero_point_term_to_add_eV": {"r²SCAN+rVV10": 0.09}}, {"quantity": "reaction energy", "definition": "The energy of the products apart less that of the reactants apart. It's negative where the step releases energy. The surface after was relaxed from this path's end, and may not be in its lowest form.", "eV": {"r²SCAN+rVV10": -0.04, "CCSD(T) on a cluster": 0.02, "HSE06-D3(BJ)": 0.03, "rev-vdW-DF2": -0.1, "RPBE": -0.61, "ωB97M-V on a cluster": 0.01}, "agreement": "The slab's 3 methods with dispersion lie on both sides of zero, and span 0.13 eV. RPBE, without dispersion, has the same sign as r²SCAN+rVV10.", "zero_point_term_to_add_eV": {"r²SCAN+rVV10": 0.07}}, {"quantity": "reaction energy before anything leaves", "definition": "The energy of the path's end less that of the reactants apart.", "eV": {"r²SCAN+rVV10": -0.42, "CCSD(T) on a cluster": -0.32, "HSE06-D3(BJ)": -0.31, "rev-vdW-DF2": -0.32, "RPBE": -0.06, "ωB97M-V on a cluster": -0.36}, "agreement": "The slab's 3 methods with dispersion agree on the sign, and span 0.11 eV, or 26% of r²SCAN+rVV10's value. RPBE, without dispersion, has the same sign as r²SCAN+rVV10.", "zero_point_term_to_add_eV": {"r²SCAN+rVV10": 0.1}}, {"quantity": "desorption energy of what leaves", "definition": "The energy of the products apart less that of the path's end. It includes the surface's relaxation afterwards, and no barrier to it was searched for.", "eV": {"r²SCAN+rVV10": 0.38, "CCSD(T) on a cluster": 0.34, "HSE06-D3(BJ)": 0.34, "rev-vdW-DF2": 0.22, "RPBE": -0.55, "ωB97M-V on a cluster": 0.37}, "agreement": "The slab's 3 methods with dispersion agree on the sign, and span 0.16 eV, or 42% of r²SCAN+rVV10's value. RPBE, without dispersion, has the opposite sign to r²SCAN+rVV10.", "zero_point_term_to_add_eV": {"r²SCAN+rVV10": -0.04}}], "rate_constants": {"about": "log₁₀ of rates in s⁻¹ over one saddle at one site, by harmonic transition-state theory. Each takes its method's energies, and r²SCAN+rVV10's quantum vibrations of the atoms that the zero-point terms cover, with those under 50 cm⁻¹ raised to that. The spread is that of the methods with dispersion. It isn't the whole error, since tunnelling, other paths, anharmonic motion and the other atoms' entropy are left out. None is given where a barrier is too low for the theory, or from a molecule that the method binds by under 3kT. They haven't been checked against measurements, and aren't rates of growth or etching.", "tables": [{"of": "From the gas over the saddle. It's for a free site and an ideal gas at 1 Torr, and holds while adsorbed molecules mostly desorb again. None is given where they would mostly fill the site.", "rates": [{"celsius": 25, "log10_per_second": {"r²SCAN+rVV10": -7.6, "CCSD(T) on a cluster": -13.8, "HSE06-D3(BJ)": -11.3, "rev-vdW-DF2": -9.1, "RPBE": -19.8, "ωB97M-V on a cluster": -11.3}, "spread_in_decades": 6.2}, {"celsius": 250, "log10_per_second": {"r²SCAN+rVV10": -3.5, "CCSD(T) on a cluster": -7.0, "HSE06-D3(BJ)": -5.6, "rev-vdW-DF2": -4.4, "RPBE": -10.5, "ωB97M-V on a cluster": -5.6}, "spread_in_decades": 3.5}, {"celsius": 600, "log10_per_second": {"r²SCAN+rVV10": -1.2, "CCSD(T) on a cluster": -3.3, "HSE06-D3(BJ)": -2.5, "rev-vdW-DF2": -1.7, "RPBE": -5.4, "ωB97M-V on a cluster": -2.5}, "spread_in_decades": 2.1}]}, {"of": "From the adsorbed complex over the saddle. The molecule can desorb instead, so this doesn't rank gases by how readily they react.", "rates": [{"celsius": 25, "log10_per_second": {"r²SCAN+rVV10": -4.7, "HSE06-D3(BJ)": -7.0, "rev-vdW-DF2": -4.9, "RPBE": null}, "spread_in_decades": 2.3}, {"celsius": 250, "log10_per_second": {"r²SCAN+rVV10": 2.6, "HSE06-D3(BJ)": 1.3, "rev-vdW-DF2": 2.5, "RPBE": null}, "spread_in_decades": 1.3}, {"celsius": 600, "log10_per_second": {"r²SCAN+rVV10": 6.5, "HSE06-D3(BJ)": 5.7, "rev-vdW-DF2": 6.4, "RPBE": null}, "spread_in_decades": 0.8}]}, {"of": "Backwards from the path's end over the saddle. The molecule can desorb instead, so this doesn't rank gases by how readily they react.", "rates": [{"celsius": 25, "log10_per_second": {"r²SCAN+rVV10": -3.5, "CCSD(T) on a cluster": -7.9, "HSE06-D3(BJ)": -5.2, "rev-vdW-DF2": -3.3, "RPBE": null, "ωB97M-V on a cluster": -6.1}, "spread_in_decades": 4.6}, {"celsius": 250, "log10_per_second": {"r²SCAN+rVV10": 3.2, "CCSD(T) on a cluster": 0.6, "HSE06-D3(BJ)": 2.2, "rev-vdW-DF2": 3.3, "RPBE": null, "ωB97M-V on a cluster": 1.7}, "spread_in_decades": 2.7}, {"celsius": 600, "log10_per_second": {"r²SCAN+rVV10": 6.7, "CCSD(T) on a cluster": 5.2, "HSE06-D3(BJ)": 6.1, "rev-vdW-DF2": null, "RPBE": null, "ωB97M-V on a cluster": 5.8}}]}]}, "notes": ["A separate search over sites and conformers found no product of this equation alone that lies more than 0.05 eV below this path's.", "CCSD(T) on a cluster gave no energy for the adsorbed complex. That calculation wasn't run.", "ωB97M-V on a cluster gave no energy for the adsorbed complex. That calculation wasn't run."], "states": {"about": "All of these are r²SCAN+rVV10's, unless a key names another method. An atom's number is its place in the cell, and a bonded neighbour is any atom within about 1.3 times the sum of the covalent radii, which at a saddle can be a mere contact. Energies count from the surface before the step, with any arriving gas far away. An imaginary wavenumber is from DFT's curvature along a direction that the optimiser's model gave, so its size is roughly a lower limit. Stiff vibrations are the harmonic ones above 1300 cm⁻¹, of the atoms around the reacting bonds alone. A slab's gap and edges are those of the whole thin slab at its k-points, surface states and underside included, so they aren't the material's own. Where a molecule has no bound empty level, its LUMO is a state of its box. The dipole is the whole cell's, and is positive where its positive end is on top. Bader's charges are from VASP's smooth valence density, in basins that critic2 found, and in tests lay up to 0.23 e from those of our DFT code (about 6% of Si's, and 10% of H's). ", "in_order": [{"state": "the surface before the step", "is": "a minimum", "lengths_Å": {"Si74–O63": 1.6}, "bonded_neighbours_Å": {"O63": "Si74 1.60, Si48 1.61", "Si74": "F98 1.56, F96 1.57, F94 1.57, O63 1.60"}, "bader_charges_e": {"O63": -1.62, "Si74": 3.29}, "gap_eV": {"r²SCAN+rVV10": 6.56, "HSE06-D3(BJ)": 7.71}, "band_edges_from_the_vacuum_eV": {"r²SCAN+rVV10": {"highest_filled": -8.7, "lowest_empty": -2.14}, "HSE06-D3(BJ)": {"highest_filled": -9.67, "lowest_empty": -1.96}}, "dipole_e_Å": -0.75, "angles_deg": {"Si74–O63–Si48": 145}}, {"state": "the arriving gas", "is": "a molecule of HF", "lengths_Å": {"F100–H101": 0.92}, "stiff_vibrations_per_cm": [4055], "bonded_neighbours_Å": {"F100": "H101 0.92", "H101": "F100 0.92"}, "bader_charges_e": {"F100": -0.77, "H101": 0.77}, "homo_lumo_gap_eV": {"r²SCAN+rVV10": 9.72, "HSE06-D3(BJ)": 10.73}}, {"state": "the adsorbed complex", "is": "a minimum off the path, the lowest that was found with the gas whole, which may lie at another site", "energy_eV": -0.49, "lengths_Å": {"F100–H101": 0.96, "H101–O78": 1.57, "F100–H99": 1.64}, "stiff_vibrations_per_cm": [3205], "bonded_neighbours_Å": {"O78": "H97 0.97, Si71 1.63", "H99": "O77 0.98", "F100": "H101 0.96", "H101": "F100 0.96"}, "bader_charges_e": {"O78": -1.48, "H99": 0.73, "F100": -0.79, "H101": 0.77, "sum over the atoms from the gas": -0.02}, "gap_eV": {"r²SCAN+rVV10": 6.56, "HSE06-D3(BJ)": 7.71}, "dipole_e_Å": -0.82}, {"state": "the path's start", "is": "a minimum", "energy_eV": -0.34, "lengths_Å": {"Si74–F100": 4.5, "O63–H101": 4.64, "F100–H101": 0.93, "Si74–O63": 1.59}}, {"state": "the saddle", "is": "a saddle", "energy_eV": 0.6, "lengths_Å": {"Si74–F100": 1.85, "O63–H101": 1.24, "F100–H101": 1.14, "Si74–O63": 1.75}, "angles_deg": {"H101–F100–Si74": 79, "O63–Si74–F100": 73, "F100–H101–O63": 128, "Si74–O63–H101": 81}, "imaginary_wavenumber_per_cm": 764, "stiff_vibrations_per_cm": [1918], "bonded_neighbours_Å": {"O63": "H101 1.24, Si48 1.64, Si74 1.75", "Si74": "F96 1.58, F98 1.58, F94 1.62, F100 1.85, O63 1.75", "F100": "H101 1.14, Si74 1.85", "H101": "F100 1.14, O63 1.24"}, "bader_charges_e": {"O63": -1.56, "Si74": 3.29, "F100": -0.79, "H101": 0.71}, "gap_eV": {"r²SCAN+rVV10": 6.55, "HSE06-D3(BJ)": 7.68}, "dipole_e_Å": -0.7}, {"state": "the path's end", "is": "a minimum", "energy_eV": -0.42, "lengths_Å": {"Si74–F100": 1.56, "O63–H101": 0.97, "F100–H101": 2.43, "Si74–O63": 2.65}, "stiff_vibrations_per_cm": [3731], "bonded_neighbours_Å": {"O63": "H101 0.97, Si48 1.61", "Si74": "F96 1.56, F100 1.56, F98 1.57, F94 1.57", "F100": "Si74 1.56", "H101": "O63 0.97"}, "bader_charges_e": {"O63": -1.5, "Si74": 3.3, "F100": -0.83, "H101": 0.71}, "gap_eV": {"r²SCAN+rVV10": 6.53, "HSE06-D3(BJ)": 7.67}, "dipole_e_Å": -0.64}, {"state": "the surface after the step", "is": "a minimum", "lengths_Å": {"O63–H101": 0.97}, "stiff_vibrations_per_cm": [3650], "bonded_neighbours_Å": {"O63": "H101 0.97, Si48 1.61", "H101": "O63 0.97"}, "bader_charges_e": {"O63": -1.5, "H101": 0.71}, "gap_eV": {"r²SCAN+rVV10": 6.5, "HSE06-D3(BJ)": 7.61}, "band_edges_from_the_vacuum_eV": {"r²SCAN+rVV10": {"highest_filled": -8.48, "lowest_empty": -1.98}, "HSE06-D3(BJ)": {"highest_filled": -9.43, "lowest_empty": -1.82}}, "dipole_e_Å": -0.58}, {"state": "the leaving gas", "is": "a molecule of SiF₄", "lengths_Å": {"Si74–F100": 1.56}, "bonded_neighbours_Å": {"Si74": "F98 1.56, F96 1.56, F94 1.56, F100 1.56", "F100": "Si74 1.56"}, "bader_charges_e": {"Si74": 3.3, "F100": -0.82}, "homo_lumo_gap_eV": {"r²SCAN+rVV10": 10.5, "HSE06-D3(BJ)": 11.51}}]}, "structures": {"about": "Positions in Å of the reacting groups and the atoms that hold them, with the vacuum along +z. The minima and saddles are r²SCAN+rVV10's. The slab is periodic in its plane, so two bonded atoms may be printed a cell apart.", "the path's start": "Si48 7.52 2.55 11.96; O63 6.74 3.25 13.18; Si74 5.43 3.38 14.08; F94 4.43 2.21 13.81; F96 4.71 4.73 13.72; F98 5.80 3.47 15.60; F100 4.91 7.73 15.12; H101 5.69 7.25 15.29", "the saddle": "Si48 7.52 2.52 11.94; O63 6.71 3.14 13.22; Si74 5.08 2.87 13.79; F94 4.81 1.79 12.60; F96 4.33 4.18 13.31; F98 4.20 2.15 14.88; F100 6.01 3.68 15.17; H101 6.83 3.58 14.38", "the path's end": "Si48 7.53 2.57 11.96; O63 6.79 3.32 13.18; Si74 4.39 3.19 14.30; F94 4.59 1.88 13.45; F96 4.34 4.46 13.39; F98 2.99 3.05 14.98; F100 5.43 3.37 15.45; H101 7.34 3.50 13.95"}, "notes_on_the_results": {"doubts": ["This is one patch of 1.5 nm² of one glass, whose sites differ from each other and from other patches'. It has strained small rings, and hollows about 5 Å deep. Its highest filled level lies at its back."]}, "run_times": ["search for the lowest product with the learned potential PET-MAD and D3(BJ), 3 runs (97 to 101 atoms): 467 to 794 s each on 16 vCPUs (AMD EPYC).", "relaxations with the learned potential PET-MAD and D3(BJ) (99 atoms): 539 s on 8 vCPUs (AMD EPYC).", "search for the step's paths with the learned potential PET-MAD and D3(BJ) (101 atoms): 2,480 s on 16 vCPUs (AMD EPYC).", "starts for a second search with the learned potential PET-MAD and D3(BJ) (101 atoms): 516 s on 8 vCPUs (AMD EPYC).", "searches for saddles and their ends with a learned potential, and not DFT (101 atoms): 78 s on one shared H100.", "single points on a second search's paths with the learned potential PET-MAD and D3(BJ) (101 atoms): 92 s on 4 vCPUs (Intel Xeon).", "first guesses at the step's saddles with the learned potential PET-MAD and D3(BJ) (101 atoms): 289 s on 16 vCPUs (AMD EPYC).", "relaxations with a learned potential, and not DFT (96 atoms): 28 s on one shared H100.", "checks of the proposed structures with the learned potential PET-MAD and D3(BJ) (101 atoms): 68 s on 8 vCPUs (AMD EPYC).", "single points of a molecule or a capped cluster in HSE06-D3(BJ), ωB97M-V, r²SCAN+rVV10, in a triple-zeta basis, in PySCF, 6 runs (2 to 11 atoms): 10 to 83 s each on 8 vCPUs (AMD EPYC, Intel Xeon).", "CCSD(T) of a molecule or a capped cluster in a triple-zeta basis, with MP2 in a quadruple-zeta one, in PySCF, 4 runs (2 to 9 atoms): 10 to 94 s each on 8 vCPUs (AMD EPYC, Intel Xeon).", "CCSD(T) of a molecule or a capped cluster in a triple-zeta basis, with MP2 in a quadruple-zeta one, in PySCF, 2 runs (11 atoms): 184 to 190 s each on 16 vCPUs (AMD EPYC)."]}